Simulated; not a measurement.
{"series": "On amorphous GaF₃, one Ga atom takes 1 of an anionic ligand in exchange for the surface's halide", "what_changes": "the ligand", "about": "These values are gathered from the members' own records, and the series may have further members that aren't given here. A pair of members is compared in the methods that have both. The methods disagree on it if two put it in opposite orders, each by more than any stated margin, and it's otherwise too close to tell if one is within that margin. Signs are counted likewise. A percentage is null where the mean size is within the margin. Agreement between methods doesn't show that they're right.", "quantities": [{"quantity": "the energy to take up the last ligand from its acid, in eV", "methods_and_checks": ["A model of a step in thermal atomic layer etching. Materials and reagents are varied systematically, so this pair needn't be a known or workable etch. Each value is the energy of its equation's right side less the left, so a large positive one is a very unfavourable step. What isn't in square brackets is a gas. Each gas is the one written molecule, though some would condense or form dimers, as those of Al and Ga do strongly. Plane-wave PAW DFT, with no zero-point terms. Learned potentials proposed the structures, r²SCAN+rVV10 converged them, and any other method is a single point on those. RPBE has no dispersion term, so can put a state that dispersion binds, as it does a large adsorbed molecule, far too high. This sort missed our check against the temperatures at which chlorosilanes and TiCl₄ begin to etch fluoride powders, which tests only an order. Over 17 cases, the energy of an atom's whole removal from one flat face in r²SCAN+rVV10 put 28 of 38 like pairs (74%) in the measured order, where the mark was 75% and chance gives 50%. Those cases rest on seven slabs, and no other ligand or sort of surface was tested. With two or more ligands on the atom, one search alone can miss a far lower form. "], "members": [{"member": "CH₃", "note": "[surface] + CH₄ → [Ga with 1 CH₃] + HF. Its own record lists a doubt.", "r²SCAN+rVV10": 0.43, "HSE06-D3(BJ)": 0.29, "rev-vdW-DF2": 0.26, "RPBE": 0.31, "ωB97M-V": 0.33}, {"member": "Cl", "note": "[surface] + HCl → [Ga with 1 Cl] + HF. Its own record lists a doubt.", "r²SCAN+rVV10": -0.36, "HSE06-D3(BJ)": -0.46, "rev-vdW-DF2": -0.38, "RPBE": -0.33, "ωB97M-V": -0.4}, {"member": "C₂H₅", "note": "[surface] + C₂H₆ → [Ga with 1 C₂H₅] + HF. Its own record lists a doubt.", "r²SCAN+rVV10": 0.37, "HSE06-D3(BJ)": 0.23, "rev-vdW-DF2": 0.18, "RPBE": 0.39, "ωB97M-V": 0.28}, {"member": "HCOO", "note": "[surface] + HCOOH → [Ga with 1 HCOO] + HF. Its own record lists a doubt.", "r²SCAN+rVV10": -0.45, "HSE06-D3(BJ)": -0.4, "rev-vdW-DF2": -0.31, "RPBE": 0.19, "ωB97M-V": -0.44}, {"member": "Me₂amd", "note": "[surface] + H(Me₂amd) → [Ga with 1 Me₂amd] + HF. Me₂amd is N,N'-dimethylacetamidinate. Its own record lists a doubt.", "r²SCAN+rVV10": -0.77, "HSE06-D3(BJ)": -0.83, "rev-vdW-DF2": -0.8, "RPBE": -0.3, "ωB97M-V": -0.79}, {"member": "acac", "note": "[surface] + Hacac → [Ga with 1 acac] + HF. acac is acetylacetonate. Its own record lists a doubt.", "r²SCAN+rVV10": -0.98, "HSE06-D3(BJ)": -0.95, "rev-vdW-DF2": -0.84, "RPBE": -0.29, "ωB97M-V": -1.04}, {"member": "hfac", "note": "[surface] + Hhfac → [Ga with 1 hfac] + HF. hfac is hexafluoroacetylacetonate. Its own record lists a doubt.", "r²SCAN+rVV10": -0.75, "HSE06-D3(BJ)": -0.65, "rev-vdW-DF2": -0.55, "RPBE": 0.03, "ωB97M-V": -0.76}], "agreement": {"margin": 0.03, "all methods but RPBE": {"on_each_member's_sign": {"agree": 7, "disagree": 0}, "on_each_pair's_order": {"agree": 19, "disagree": 1, "too_close_to_tell": 1}}, "all methods": {"on_each_member's_sign": {"agree": 5, "disagree": 1, "too_close_to_tell": 1}, "on_each_pair's_order": {"agree": 14, "disagree": 4, "too_close_to_tell": 3}}, "HSE06-D3(BJ) against r²SCAN+rVV10": {"on_each_member's_sign": {"agree": 7, "disagree": 0}, "on_each_pair's_order": {"agree": 19, "disagree": 1, "too_close_to_tell": 1}, "mean_difference": -0.0371, "mean_absolute_difference_as_percent_of_the_mean_size": 15.1, "mean_absolute_difference_in_changes_between_members_as_percent_of_their_mean_size": 17.8}, "rev-vdW-DF2 against r²SCAN+rVV10": {"on_each_member's_sign": {"agree": 7, "disagree": 0}, "on_each_pair's_order": {"agree": 19, "disagree": 1, "too_close_to_tell": 1}, "mean_difference": 0.01, "mean_absolute_difference_as_percent_of_the_mean_size": 21.7, "mean_absolute_difference_in_changes_between_members_as_percent_of_their_mean_size": 28.4}, "ωB97M-V against r²SCAN+rVV10": {"on_each_member's_sign": {"agree": 7, "disagree": 0}, "on_each_pair's_order": {"agree": 20, "disagree": 0, "too_close_to_tell": 1}, "mean_difference": -0.0443, "mean_absolute_difference_as_percent_of_the_mean_size": 8.0, "mean_absolute_difference_in_changes_between_members_as_percent_of_their_mean_size": 7.7}, "RPBE against r²SCAN+rVV10": {"on_each_member's_sign": {"agree": 5, "disagree": 1, "too_close_to_tell": 1}, "on_each_pair's_order": {"agree": 14, "disagree": 4, "too_close_to_tell": 3}, "mean_difference": 0.359, "mean_absolute_difference_as_percent_of_the_mean_size": 66.9, "mean_absolute_difference_in_changes_between_members_as_percent_of_their_mean_size": 67.4}}}, {"quantity": "the energy for the atom to leave with its ligands, in eV", "methods_and_checks": ["A model of a step in thermal atomic layer etching. Materials and reagents are varied systematically, so this pair needn't be a known or workable etch. Each value is the energy of its equation's right side less the left, so a large positive one is a very unfavourable step. What isn't in square brackets is a gas. Each gas is the one written molecule, though some would condense or form dimers, as those of Al and Ga do strongly. Plane-wave PAW DFT, with no zero-point terms. Learned potentials proposed the structures, r²SCAN+rVV10 converged them, and any other method is a single point on those. RPBE has no dispersion term, so can put a state that dispersion binds, as it does a large adsorbed molecule, far too high. This sort missed our check against the temperatures at which chlorosilanes and TiCl₄ begin to etch fluoride powders, which tests only an order. Over 17 cases, the energy of an atom's whole removal from one flat face in r²SCAN+rVV10 put 28 of 38 like pairs (74%) in the measured order, where the mark was 75% and chance gives 50%. Those cases rest on seven slabs, and no other ligand or sort of surface was tested. With two or more ligands on the atom, one search alone can miss a far lower form. "], "members": [{"member": "CH₃", "note": "[Ga with 1 CH₃] → [vacancy] + GaF₂(CH₃). In r²SCAN+rVV10 the vacancy can heal by 0.1 eV. Its own record lists a doubt.", "r²SCAN+rVV10": 3.23, "HSE06-D3(BJ)": 2.95, "rev-vdW-DF2": 2.66, "RPBE": 1.87, "ωB97M-V": 3.14}, {"member": "Cl", "note": "[Ga with 1 Cl] → [vacancy] + GaF₂Cl. In r²SCAN+rVV10 the vacancy can heal by 0.1 eV. Its own record lists a doubt.", "r²SCAN+rVV10": 3.04, "HSE06-D3(BJ)": 2.76, "rev-vdW-DF2": 2.43, "RPBE": 1.62, "ωB97M-V": 2.96}, {"member": "C₂H₅", "note": "[Ga with 1 C₂H₅] → [vacancy] + GaF₂(C₂H₅). In r²SCAN+rVV10 the vacancy can heal by 0.1 eV. Its own record lists a doubt.", "r²SCAN+rVV10": 3.32, "HSE06-D3(BJ)": 3.05, "rev-vdW-DF2": 2.76, "RPBE": 1.85, "ωB97M-V": 3.24}, {"member": "HCOO", "note": "[Ga with 1 HCOO] → [vacancy] + GaF₂(HCOO). In r²SCAN+rVV10 the vacancy can heal by 0.1 eV. Its own record lists a doubt.", "r²SCAN+rVV10": 3.08, "HSE06-D3(BJ)": 2.75, "rev-vdW-DF2": 2.38, "RPBE": 1.24, "ωB97M-V": 2.97}, {"member": "Me₂amd", "note": "[Ga with 1 Me₂amd] → [vacancy] + GaF₂(Me₂amd). In r²SCAN+rVV10 the vacancy can heal by 0.1 eV. Its own record lists a doubt.", "r²SCAN+rVV10": 3.13, "HSE06-D3(BJ)": 2.84, "rev-vdW-DF2": 2.59, "RPBE": 1.48, "ωB97M-V": 3.05}, {"member": "acac", "note": "[Ga with 1 acac] → [vacancy] + GaF₂(acac). In r²SCAN+rVV10 the vacancy can heal by 0.1 eV. Its own record lists a doubt.", "r²SCAN+rVV10": 2.99, "HSE06-D3(BJ)": 2.66, "rev-vdW-DF2": 2.39, "RPBE": 1.25, "ωB97M-V": 2.91}, {"member": "hfac", "note": "[Ga with 1 hfac] → [vacancy] + GaF₂(hfac). In r²SCAN+rVV10 the vacancy can heal by 0.1 eV. Its own record lists a doubt.", "r²SCAN+rVV10": 3.0, "HSE06-D3(BJ)": 2.61, "rev-vdW-DF2": 2.33, "RPBE": 1.16, "ωB97M-V": 2.91}], "agreement": {"margin": 0.03, "all methods but RPBE": {"on_each_member's_sign": {"agree": 7, "disagree": 0}, "on_each_pair's_order": {"agree": 18, "disagree": 1, "too_close_to_tell": 2}}, "all methods": {"on_each_member's_sign": {"agree": 7, "disagree": 0}, "on_each_pair's_order": {"agree": 16, "disagree": 2, "too_close_to_tell": 3}}, "HSE06-D3(BJ) against r²SCAN+rVV10": {"on_each_member's_sign": {"agree": 7, "disagree": 0}, "on_each_pair's_order": {"agree": 19, "disagree": 0, "too_close_to_tell": 2}, "mean_difference": -0.31, "mean_absolute_difference_as_percent_of_the_mean_size": 10.0, "mean_absolute_difference_in_changes_between_members_as_percent_of_their_mean_size": 33.1}, "rev-vdW-DF2 against r²SCAN+rVV10": {"on_each_member's_sign": {"agree": 7, "disagree": 0}, "on_each_pair's_order": {"agree": 18, "disagree": 1, "too_close_to_tell": 2}, "mean_difference": -0.607, "mean_absolute_difference_as_percent_of_the_mean_size": 19.5, "mean_absolute_difference_in_changes_between_members_as_percent_of_their_mean_size": 48.1}, "ωB97M-V against r²SCAN+rVV10": {"on_each_member's_sign": {"agree": 7, "disagree": 0}, "on_each_pair's_order": {"agree": 19, "disagree": 0, "too_close_to_tell": 2}, "mean_difference": -0.0871, "mean_absolute_difference_as_percent_of_the_mean_size": 2.8, "mean_absolute_difference_in_changes_between_members_as_percent_of_their_mean_size": 7.8}, "RPBE against r²SCAN+rVV10": {"on_each_member's_sign": {"agree": 7, "disagree": 0}, "on_each_pair's_order": {"agree": 16, "disagree": 2, "too_close_to_tell": 3}, "mean_difference": -1.62, "mean_absolute_difference_as_percent_of_the_mean_size": 52.0, "mean_absolute_difference_in_changes_between_members_as_percent_of_their_mean_size": 165.6}}}, {"quantity": "the energy of the whole removal from this site, in eV", "methods_and_checks": ["A model of a step in thermal atomic layer etching. Materials and reagents are varied systematically, so this pair needn't be a known or workable etch. Each value is the energy of its equation's right side less the left, so a large positive one is a very unfavourable step. What isn't in square brackets is a gas. Each gas is the one written molecule, though some would condense or form dimers, as those of Al and Ga do strongly. Plane-wave PAW DFT, with no zero-point terms. Learned potentials proposed the structures, r²SCAN+rVV10 converged them, and any other method is a single point on those. RPBE has no dispersion term, so can put a state that dispersion binds, as it does a large adsorbed molecule, far too high. This sort missed our check against the temperatures at which chlorosilanes and TiCl₄ begin to etch fluoride powders, which tests only an order. Over 17 cases, the energy of an atom's whole removal from one flat face in r²SCAN+rVV10 put 28 of 38 like pairs (74%) in the measured order, where the mark was 75% and chance gives 50%. Those cases rest on seven slabs, and no other ligand or sort of surface was tested. With two or more ligands on the atom, one search alone can miss a far lower form. "], "members": [{"member": "CH₃", "note": "[surface] + CH₄ → [vacancy] + GaF₂(CH₃) + HF. In r²SCAN+rVV10 the vacancy can heal by 0.1 eV. Its own record lists a doubt.", "r²SCAN+rVV10": 3.66, "HSE06-D3(BJ)": 3.23, "rev-vdW-DF2": 2.92, "RPBE": 2.18, "ωB97M-V": 3.46}, {"member": "Cl", "note": "[surface] + HCl → [vacancy] + GaF₂Cl + HF. In r²SCAN+rVV10 the vacancy can heal by 0.1 eV. Its own record lists a doubt.", "r²SCAN+rVV10": 2.69, "HSE06-D3(BJ)": 2.31, "rev-vdW-DF2": 2.05, "RPBE": 1.29, "ωB97M-V": 2.55}, {"member": "C₂H₅", "note": "[surface] + C₂H₆ → [vacancy] + GaF₂(C₂H₅) + HF. In r²SCAN+rVV10 the vacancy can heal by 0.1 eV. Its own record lists a doubt.", "r²SCAN+rVV10": 3.69, "HSE06-D3(BJ)": 3.28, "rev-vdW-DF2": 2.95, "RPBE": 2.24, "ωB97M-V": 3.52}, {"member": "HCOO", "note": "[surface] + HCOOH → [vacancy] + GaF₂(HCOO) + HF. In r²SCAN+rVV10 the vacancy can heal by 0.1 eV. Its own record lists a doubt.", "r²SCAN+rVV10": 2.63, "HSE06-D3(BJ)": 2.35, "rev-vdW-DF2": 2.07, "RPBE": 1.43, "ωB97M-V": 2.54}, {"member": "Me₂amd", "note": "[surface] + H(Me₂amd) → [vacancy] + GaF₂(Me₂amd) + HF. In r²SCAN+rVV10 the vacancy can heal by 0.1 eV. Its own record lists a doubt.", "r²SCAN+rVV10": 2.37, "HSE06-D3(BJ)": 2.01, "rev-vdW-DF2": 1.78, "RPBE": 1.18, "ωB97M-V": 2.26}, {"member": "acac", "note": "[surface] + Hacac → [vacancy] + GaF₂(acac) + HF. In r²SCAN+rVV10 the vacancy can heal by 0.1 eV. Its own record lists a doubt.", "r²SCAN+rVV10": 2.01, "HSE06-D3(BJ)": 1.71, "rev-vdW-DF2": 1.54, "RPBE": 0.96, "ωB97M-V": 1.87}, {"member": "hfac", "note": "[surface] + Hhfac → [vacancy] + GaF₂(hfac) + HF. In r²SCAN+rVV10 the vacancy can heal by 0.1 eV. Its own record lists a doubt.", "r²SCAN+rVV10": 2.25, "HSE06-D3(BJ)": 1.96, "rev-vdW-DF2": 1.77, "RPBE": 1.18, "ωB97M-V": 2.14}], "agreement": {"margin": 0.03, "all methods but RPBE": {"on_each_member's_sign": {"agree": 7, "disagree": 0}, "on_each_pair's_order": {"agree": 18, "disagree": 1, "too_close_to_tell": 2}}, "all methods": {"on_each_member's_sign": {"agree": 7, "disagree": 0}, "on_each_pair's_order": {"agree": 18, "disagree": 1, "too_close_to_tell": 2}}, "HSE06-D3(BJ) against r²SCAN+rVV10": {"on_each_member's_sign": {"agree": 7, "disagree": 0}, "on_each_pair's_order": {"agree": 19, "disagree": 1, "too_close_to_tell": 1}, "mean_difference": -0.35, "mean_absolute_difference_as_percent_of_the_mean_size": 12.7, "mean_absolute_difference_in_changes_between_members_as_percent_of_their_mean_size": 9.4}, "rev-vdW-DF2 against r²SCAN+rVV10": {"on_each_member's_sign": {"agree": 7, "disagree": 0}, "on_each_pair's_order": {"agree": 18, "disagree": 0, "too_close_to_tell": 3}, "mean_difference": -0.603, "mean_absolute_difference_as_percent_of_the_mean_size": 21.9, "mean_absolute_difference_in_changes_between_members_as_percent_of_their_mean_size": 17.2}, "ωB97M-V against r²SCAN+rVV10": {"on_each_member's_sign": {"agree": 7, "disagree": 0}, "on_each_pair's_order": {"agree": 19, "disagree": 0, "too_close_to_tell": 2}, "mean_difference": -0.137, "mean_absolute_difference_as_percent_of_the_mean_size": 5.0, "mean_absolute_difference_in_changes_between_members_as_percent_of_their_mean_size": 5.9}, "RPBE against r²SCAN+rVV10": {"on_each_member's_sign": {"agree": 7, "disagree": 0}, "on_each_pair's_order": {"agree": 18, "disagree": 1, "too_close_to_tell": 2}, "mean_difference": -1.26, "mean_absolute_difference_as_percent_of_the_mean_size": 45.8, "mean_absolute_difference_in_changes_between_members_as_percent_of_their_mean_size": 27.6}}}]}